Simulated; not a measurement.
{"compound": "Rh(C5H4NO2)(CO)2", "formula": "C7H4NO4Rh", "g_per_mol": 269.0, "ligands_with_charges_guessed_from_their_bond_lengths": {"C5H4NO2": "O=c1ccccn1[O-], bound by 2 O", "CO": "[C-]#[O+], bound by 1 C"}, "crystal": "The start is a measured structure (at 293 K, Elmakki et al., 2016, doi:10.1515/ncrs-2015-0240; COD 8106982). As it's used here, it's in P2_1/c and is made of molecules, with 4 C7H4NO4Rh in a primitive cell.", "method": "Plane-wave PAW DFT in VASP 6.6.1, at 520 eV, without spin–orbit coupling. rev-vdW-DF2 relaxed the crystal, with its cell and in its starting symmetry unless a mode at Γ proved clearly unstable, and the free molecule. r²SCAN-D4, r²SCAN+rVV10 and, in all but the dearest crystals, PBE0-D4 are single points on those structures. The compound is taken to stay this crystal and to evaporate whole: melting, other crystal forms, the loss of a ligand and decomposition weren't calculated, so a value doesn't show that it can be sublimed. Each molecule is in a cube that keeps it over 9 Å from its images, with a dipole correction. The crystal's k-mesh is 5×2×1 for its energies, in a primitive cell of 3.5×10.8×21.0 Å. PBE0's exact exchange is cut off at 7 Å in both phases. No larger or smaller molecule was tried in the vapour. Its vibrations weren't calculated, so it has no vapour pressure, and the crystal's stability is untested.", "known_errors": ["In a check against measurements, rev-vdW-DF2 met our marks for enthalpies and temperatures, but missed our mark for changes between like compounds. They're mostly halides, carbonyls, cyclopentadienyls and β-diketonates, with no amide or alkoxide. Some vibrations, single points and gases' shapes were redone after its first scores.", "On 69 measured crystals the enthalpy's mean error was 13% in rev-vdW-DF2, 13% in r²SCAN-D4, 19% in r²SCAN+rVV10 and 11% in PBE0-D4, with biases of +8%, +3%, +17% and +3%. Part of that is the measurements', as two of one compound differ by 13% on average, in the 39 that have several. In rev-vdW-DF2 the change between 92 like pairs was off by 14 kJ/mol (81% of its mean size), with the right sign in 40 of the 53 changes of 10 kJ/mol or more.", "On 29, the kelvins at which a measured pressure is reached were off by 8%, 12%, 8% and 12%, in that order of methods, and the pressures by a mean 1.0, 1.6, 1.0 and 1.7 powers of ten. For the 16 metal-organics, hypothetical packings included, log10 of the calculated pressure over the measured one averaged +1.2, +1.9, +0.1 and +2.4, and 9 M(acac)3's entropies of sublimation were 12 to 20% too high, which r²SCAN+rVV10's high enthalpies offset.", "Hypothetical packings were off by 24% in 25 enthalpies and 15% in 6 temperatures, in rev-vdW-DF2. The worst temperature, ZrBr4's, was off by -44%.", "A second DFT program, our DFT code, repeated 44 early crystals' static energies on the same structures. It differed by a mean 1.5% in r²SCAN+rVV10, but was always lower in rev-vdW-DF2: by 4 to 7% for compounds with carbon, and by up to 18% for halides.", "In small crystals, 680 eV (six tested) or finer grids (five) moved the static energies by 0.6% at most. Another 3 Å on the least vacuum and the mesh's least repeat (eleven) moved them by up to 0.3%, or 2% in SbI3. A larger cell for the vibrations moved six crystals' entropies by up to 1.6%, and their lowest optical modes by up to 7%, but in 39 whose first cell had forces of over 0.04 eV/Å it moved the entropy by up to 6%, and in 17 of those a low mode by 10 to 58%. ", "For a random 30 early molecules of over 35 atoms, a longer search of the gas's shapes, from another seed, gained at most 0.6 kJ/mol (0.3% of the static energy). "], "spin": {"net_unpaired_electrons": "0", "about": "No other spin of the crystal's own molecule was calculated."}, "sublimation": [{"change": "Rh(C5H4NO2)(CO)2, crystal → Rh(C5H4NO2)(CO)2, gas", "static_energy_kJ_per_mol": {"rev-vdW-DF2": 104.0, "r²SCAN-D4": 106.9, "r²SCAN+rVV10": 118.8, "PBE0-D4": 103.4, "range": "15.4 kJ/mol, 14% of their mean size"}, "enthalpy_at_298_K_kJ_per_mol_guessed_as_2RT_less": {"rev-vdW-DF2": 99.1, "r²SCAN-D4": 101.9, "r²SCAN+rVV10": 113.9, "PBE0-D4": 98.4, "range": "15.5 kJ/mol, 15% of their mean size"}}], "parts_of_the_first_static_energy_kJ_per_mol": {"parting_the_rigid_molecules_in_rev-vdW-DF2": 106.5, "their_relaxing_in_the_gas_in_rev-vdW-DF2": -2.5, "the_D4_term_of_r²SCAN-D4": 54.8, "the_D4_term_of_PBE0-D4": 103.6}, "in_rev-vdW-DF2": {"mean_bonds_Å": {"measured": {"Rh–C": 1.844, "Rh–O": 2.027}, "relaxed_crystal": {"Rh–C": 1.838, "Rh–O": 2.036}, "gas": {"Rh–C": 1.835, "Rh–O": 2.036}}, "crystal": {"density_g_per_cm3": 2.255, "short_contacts_between_molecules_Å": {"O···H": 2.33, "C···C": 3.3, "O···C": 3.25, "Rh···Rh": 3.51}, "space_group": "P2_1/c", "hall_symbol": "-P 2ybc", "cell_Å_and_degrees": [3.507, 10.828, 20.995, 90.0, 96.297, 90.0], "fractional_sites": "Rh 0.4931 0.1177 0.6370; O 0.3885 0.3108 0.5339; O 0.2463 0.9139 0.5449; O 0.6814 0.2404 0.7074; O 0.5682 0.0013 0.7132; N 0.7383 0.0614 0.7661; C 0.4278 0.2336 0.5726; C 0.3360 0.9951 0.5797; C 0.0750 0.1808 0.8722; C 0.0114 0.0528 0.8739; C 0.9662 0.2474 0.8169; C 0.8410 0.9942 0.8198; C 0.7923 0.1868 0.7619; H 0.2126 0.2277 0.9146; H 0.0953 0.9987 0.9170; H 0.0151 0.3466 0.8131; H 0.7789 0.8957 0.8150"}, "gas": {"Rh(C5H4NO2)(CO)2": {"search": "The learned potential OrbMol-v2 relaxed 16 shaken starts, with any groups turned, and no other isomer tried. DFT relaxed the shape that it has in the crystal's start, and the potential's lowest. They ended within 0.3 kJ/mol.", "ligand_atoms_at_bonding_distance": "Rh has 2 C and 2 O", "dipole_D": 5.55, "structure_Å": "Rh 0.001 -0.687 0.672; O -2.020 -1.866 2.545; O 2.063 -2.559 1.773; O -1.280 0.650 -0.182; O 1.263 0.206 -0.650; N 0.615 1.166 -1.360; C -1.230 -1.416 1.823; C 1.259 -1.836 1.351; C -0.682 3.103 -2.797; C 0.681 2.845 -3.027; C -1.374 2.381 -1.844; C 1.310 1.865 -2.292; C -0.722 1.378 -1.093; H -1.195 3.876 -3.371; H 1.251 3.398 -3.772; H -2.430 2.549 -1.634; H 2.357 1.580 -2.384"}}}, "run_times": ["r²SCAN single point on a molecule, to choose its spin, in VASP (17 atoms): 70 s on 16 vCPUs (AMD EPYC).", "rev-vdW-DF2 relaxation of a crystal and its cell in VASP (68 atoms): 998 s on 16 vCPUs (AMD EPYC).", "single points on a crystal, up to r²SCAN+rVV10, in VASP (68 atoms): 433 s on 16 vCPUs (AMD EPYC).", "single points on a crystal, up to PBE0, in VASP (68 atoms): 5,025 s on 16 vCPUs (Intel Xeon).", "rev-vdW-DF2 single point on a molecule in its crystal's shape, in VASP (17 atoms): 82 s on 16 vCPUs (Intel Xeon).", "a search of a molecule's shapes, with the learned potential OrbMol-v2 (17 atoms): 18 s on 8 vCPUs (AMD EPYC).", "rev-vdW-DF2 relaxation of a molecule in VASP, 2 runs (17 atoms): 375 to 660 s each on 16 vCPUs (AMD EPYC).", "single points on a molecule, up to r²SCAN+rVV10, in VASP (17 atoms): 216 s on 16 vCPUs (AMD EPYC).", "single points on a molecule, up to PBE0, in VASP (17 atoms): 136 s on 16 vCPUs (AMD EPYC)."]}